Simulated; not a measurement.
{"formula": "InTe", "space_group": "Fm-3m", "property": "the optical frequencies, with the atoms that move in each", "method": {"name": "lattice dynamics at Γ, starting from the crystal as relaxed in PBE+D3", "program": "our DFT code", "run_in": "PBE+D3", "as_run": ["Our DFT code calculated the vibrations at Γ by perturbation theory in PBE+D3, for the relaxed crystal."], "in_general": "The harmonic frequencies at the zone centre of the primitive cell are calculated in the ground state's own method and magnetic order, for a metal or an insulator. They leave out the longitudinal shift, anharmonicity and the rest of the zone, so they can't show that a crystal is stable. Against 15 or more crystals' measurements, r²SCAN's and HSE06's highest frequency was typically 2 or 3% off, more if soft. Our DFT code gives the force constants, or VASP the forces on displaced atoms, from which our own scripts take them. The scripts impose the crystal's symmetry and the acoustic sum rule, and find the modes."}, "notes": ["Our DFT code calculated the vibrations at Γ by perturbation theory in PBE+D3, for the relaxed crystal."], "values": {"lowest_optical_vibration_at_Γ_in_cm⁻¹": 91, "highest_vibration_at_Γ_without_the_longitudinal_shift_in_cm⁻¹": 91}, "structure": {"cell": {"a": 6.186}, "sites": [["In", "4a", 0, 0, 0], ["Te", "4b", 0.5, 0.5, 0.5]], "relaxed_in": "PBE+D3", "starting_structure": "a measured one from the Crystallography Open Database"}, "notes_on_the_results": {"notes": ["Optical vibrations at Γ in cm⁻¹: 91 (×3). Its kinetic energy is 53% In and 47% Te.", "Each element's frequency in cm⁻¹, if one of its atoms moved in every primitive cell, all in step, with the other atoms held, as a root mean square over sites and directions: In 66 and Te 63. The root mean square of all the frequencies at Γ, with the three acoustic ones as zero, is 64 cm⁻¹."]}, "run_times": {"this_calculation": ["Our DFT code, PBE+D3 DFPT Γ-point phonons with their ground state (2 atoms, 15×15×15 k-mesh): 33 s on 4 vCPUs (Intel Xeon)."]}}